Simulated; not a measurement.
{"formula": "NaY3SiS7", "space_group": "P6_3", "property": "surface energy and band edges", "of": {"face": "(1 0 -1 0)", "termination": "half a plane of Na, with S at 0.84 Å beneath it as cut"}, "method": {"name": "r²SCAN on a slab, with HSE06 for the band edges that are marked so", "program": "dft", "known_error": "In our tests on ten faces, ionisation energies were on average 0.4 eV off in HSE06 and 0.8 in r²SCAN, and up to 1.1 and 1.7 too low (MgO), and seven faces' affinities 0.3 and 0.4 eV off on average, and up to 0.9 and 1.2; the surface energy is untested."}, "notes": ["The cut leaves half of one plane on each side, and a face that ends in a whole plane can have very different values.", "The cut breaks 10.5 Na–S (2.68 to 2.70 Å) and 10.5 Y–S (2.81 to 3.01 Å) bonds per nm², for the two new faces together.", "The slab is bare and stoichiometric. A learned potential (PET-OMat) chose its cut and starting positions, from which r²SCAN relaxed it, with its middle held. A reconstruction may have been missed.", "The remaining notes are on the crystal's structure and ground state.", "The gap in r²SCAN is typically 20 to 30% too narrow, by our tests."], "structure": {"cell": {"a": 9.945, "c": 5.742}, "sites": [["Na", "2a", 0, 0, 0], ["Y", "6c", 0.1315, 0.3623, 0.2849], ["Si", "2b", "1/3", "2/3", 0.8727], ["S", "2b", "1/3", "2/3", 0.5055], ["S", "6c", 0.0971, 0.2612, 0.7472], ["S", "6c", 0.1087, 0.5853, 0.0223]], "relaxed_in": "r²SCAN", "starting_structure": "a measured one from the Crystallography Open Database", "slab": {"atoms": 72, "thickness_A": 25.8, "surface_cell": {"a": 5.74, "b": 9.94, "gamma": 90.0}}}, "values": {"surface_energy_J_per_m2": 0.59, "ionisation_energy_eV": 4.3, "electron_affinity_eV": 1.71, "ionisation_energy_hse06_eV": 4.68, "electron_affinity_hse06_eV": 1.51, "gap_at_face_eV": 2.59, "tensile_surface_stress_averaged_over_directions_N_per_m": 0.4, "outer_atoms_move_out_from_slab_middle_A": {"Na": 0.3}}, "ground_state": {"method": "r²SCAN", "program": "dft", "energy_above_hull_meV_per_atom": 60, "magnetic_order": "none"}, "run_times": {"this_property": ["The learned potential PET-OMat, first guess at the structure, which DFT may not use (24 atoms): 7 s on 4 vCPUs (Intel Xeon).", "The learned potential PET-OMat, screening and relaxations of candidate slabs, 5 runs (at most 128 atoms): from 55 s (1 face) to 8.6 min (13 faces) on 16 vCPUs (AMD EPYC), summing to 14 min.", "r²SCAN relaxation in a fixed cell, 4 runs (cell with vacuum): from 36 s (48 atoms, 6 k-points, 6 steps) to 89 s (120 atoms, 3 k-points, 6 steps) on 16 vCPUs (Intel Xeon), summing to 4.0 min.", "r²SCAN single point, 14 runs: from 21 s (72 atoms, 3 k-points, cell with vacuum) to 13 min (120 atoms, 24 k-points, cell with vacuum) on 16 vCPUs (Intel Xeon), summing to 33 min.", "r²SCAN single point, 5 runs (24 atoms): from 30 s (36 k-points) to 84 s (42 k-points) on 4 vCPUs (Intel Xeon), summing to 4.3 min.", "r²SCAN single point with band energies, 2 runs (bands at 18 k-points, cell with vacuum): 89 s (72 atoms, 12 k-points) and 6.4 min (120 atoms, 8 k-points) on 16 vCPUs (Intel Xeon).", "r²SCAN single point with band energies (24 atoms, 36 k-points, bands at 1 k-point): 34 s on 4 vCPUs (Intel Xeon).", "HSE06 single point with band energies (24 atoms, 36 k-points, bands at 3 k-points): 1.7 min on 16 vCPUs (Intel Xeon).", "HSE06 single point, 2 runs (cell with vacuum): 2.1 min (48 atoms, 6 k-points) and 4.0 min (72 atoms, 3 k-points) on 16 vCPUs (Intel Xeon).", "Together these used 18 vCPU-hours.", "These runs were for 6 cuts of its faces together."]}}